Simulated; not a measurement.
{"formula": "Rb2AuNbS4", "space_group": "Fddd", "property": "spin–orbit splittings at the band edges", "method": {"name": "r²SCAN with spin–orbit coupling", "program": "dft", "known_error": "In our tests on 11 semiconductors with no atom heavier than tellurium, r²SCAN's split-off energies were typically 5% under the measured ones (in Carrier and Wei, arXiv:cond-mat/0403409), while its gaps are usually too narrow, and its spin splittings have had only one test against measurement (Sakano et al., arXiv:1205.3005)."}, "notes": ["The bands, and so the gap, were made self-consistent with spin–orbit coupling, with no atom moved.", "The crystal has an inversion, which with time reversal keeps every level twofold, so no band's spins are split.", "Coordinates of k are in the reciprocal axes of the conventional cell.", "The remaining notes are on the crystal's structure and ground state.", "The gap in r²SCAN+rVV10 is typically 20 to 30% too narrow, by our tests."], "structure": {"origin_choice": 2, "cell": {"a": 5.773, "b": 13.459, "c": 23.42}, "sites": [["Rb", "16g", 0.125, 0.125, 0.302], ["Au", "8a", 0.125, 0.125, 0.125], ["Nb", "8b", 0.125, 0.125, 0.625], ["S", "32h", 0.0983, 0.2726, 0.8184]], "relaxed_in": "r²SCAN+rVV10", "starting_structure": "a calculated one from the Alexandria database"}, "values": {"r²SCAN_gap_without_the_coupling_eV": 1.76, "r²SCAN_gap_with_the_coupling_eV": 1.75, "valence_top_at": "near k = (0.56, 0.02, 0.02)", "conduction_bottom_at": "Γ", "valence_spin_splitting_meV": 0, "valence_spin_splitting_coefficient_α_eV_Å": 0, "conduction_spin_splitting_meV": 0, "conduction_spin_splitting_coefficient_α_eV_Å": 0}, "ground_state": {"method": "r²SCAN+rVV10", "program": "dft", "energy_above_hull_meV_per_atom": 33, "magnetic_order": "none"}, "notes_on_the_results": {"notes": ["Without the coupling, neither edge is a threefold level that lies clear of the other bands, so no split-off energy is given."]}, "run_times": {"this_property": ["r²SCAN single point, 2 runs (16 atoms): 19 s (20 k-points) and 45 s (120 k-points) on 4 vCPUs (Intel Xeon).", "r²SCAN single point with band energies, 3 runs (16 atoms, 20 k-points): from 13 s (bands at 64 k-points) to 45 s (bands at 35 k-points) on 16 vCPUs (Intel Xeon), summing to 77 s.", "r²SCAN+SOC single point with band energies (16 atoms, 20 k-points, with a search for the band edges over many further k-points): 33 s on 16 vCPUs (Intel Xeon).", "Together these used 34 vCPU-minutes."]}}